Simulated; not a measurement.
{"formula": "Ag6ZnF8", "space_group": "R-3", "property": "electronic permittivity and Born charges", "method": {"name": "HSE06 perturbation theory, with the ions held, on the structure from r²SCAN", "program": "dft", "known_error": "In our tests of HSE06 on 19 crystals without moments, the electronic permittivity was typically 2% from the measured one, and at worst 35% too low."}, "notes": ["The indices and the reflectance, at normal incidence, hold well below the gap and above the vibrations, and the polarisability is by Clausius and Mossotti's relation. A single permittivity is a mean over directions, and the single index and the reflectance follow from the mean electronic permittivity. The principal indices are listed lowest first, and the birefringence is their spread.", "Tensors have x along a and y in the plane of a and b, and a Born tensor is that of the atom at its site's listed position, with a row for each direction of the field. An element's sites are numbered in the structure's order.", "The structure's stability wasn't tested in HSE06.", "The remaining notes are on the crystal's structure and ground state.", "r²SCAN puts Cu's and Ag's filled d levels too high, so such a compound's gap is typically 1 to 2 eV too narrow, and can close."], "caution": "Some of these results are doubtful; see the notes after them.", "values": {"electronic_permittivity": 3.24, "refractive_index": 1.8, "principal_refractive_indices": [1.783, 1.783, 1.83], "birefringence": 0.048, "reflectance_below_the_gap": 0.081, "electronic_polarisability_Å3_per_formula_unit": 20.9, "electronic_permittivity_tensor": [[3.18, 0, 0], [0, 3.18, 0], [0, 0, 3.35]], "born_charges_e": [{"site": "Ag", "mean": 1.37, "tensor": [[1.29, 0.04, -0.1], [0.02, 1.5, -0.12], [-0.11, -0.13, 1.33]]}, {"site": "Zn", "mean": 2.41, "tensor": [[2.46, -0.07, 0], [0.07, 2.46, 0], [0, 0, 2.32]]}, {"site": "F1", "mean": -1.34, "tensor": [[-1.41, -0.03, 0], [0.03, -1.41, 0], [0, 0, -1.21]]}, {"site": "F2", "mean": -1.33, "tensor": [[-1.4, 0.06, -0.2], [0.04, -1.27, 0.16], [-0.16, 0.16, -1.31]]}]}, "structure": {"cell": {"a": 7.089, "c": 14.156}, "sites": [["Ag", "18f", 0.0051, 0.4203, 0.0924], ["Zn", "3a", 0, 0, 0], ["F", "6c", 0, 0, 0.3476], ["F", "18f", 0.027, 0.2453, 0.9175]], "relaxed_in": "r²SCAN", "starting_structure": "a calculated one from the Alexandria database"}, "ground_state": {"method": "r²SCAN", "program": "dft", "energy_above_hull_meV_per_atom": 16, "magnetic_order": "none"}, "notes_on_the_results": {"notes": ["Where the gap without exact exchange is narrow or closed, as it is here, HSE06's electronic permittivity can be far off."]}, "run_times": {"this_property": ["HSE06 single point (15 atoms, 50 k-points): 20 s on 16 vCPUs (AMD EPYC).", "HSE06 DFPT permittivity and Born charges with their ground state (15 atoms, 50 k-points, further k-points of its own for the field's response): 86 s on 32 vCPUs (AMD EPYC).", "Together these used 51 vCPU-minutes."]}}